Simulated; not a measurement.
{"formula": "CeMgPt", "space_group": "P-62m", "property": "surface energy and work function", "of": {"face": "(1 0 -1 1)", "terminations": ["Mg, with Ce at 0.29 Å beneath it as cut", "Ce, with Mg at 0.53 Å beneath it as cut"]}, "method": {"name": "r²SCAN on a slab", "program": "dft", "known_error": "In our r²SCAN tests on four faces of Fe and Ni, work functions were 0.25 to 1.0 eV too low, and Fe's mean surface energy matched measurement; other magnets' are untested."}, "notes": ["The slab was started in the crystal's magnetic order, and no other was tried at the face.", "Its f electrons can settle in other orbitals than the crystal's, which isn't checked directly. In our tests that moved a metal's surface energy by about 0.1 J/m², and made an oxide's far too high.", "The surface stress is rough: in our test on one face of a metal, it went from 0.8 to 1.9 N/m with the mesh and the thickness.", "The moments are sizes, for each element's outermost atoms, however deep those lie. Each is within a sphere whose radius is about 0.4 of its atom's shortest bond, so a change in that bond at the face changes the value by that alone.", "The cut breaks 15.3 Ce–Mg (3.34 to 3.42 Å), 10.2 Ce–Pt (3.07 Å), 6.8 Ce–Ce (3.95 to 3.96 Å), 6.8 Mg–Pt (2.72 to 2.97 Å) and 3.4 Mg–Mg (3.11 Å) bonds per nm², for the two new faces together.", "The slab's two sides differ, so its energy and stress are their means, and any pair of numbers is in the order of the terminations.", "The slab is bare and stoichiometric. A learned potential (PET-OMat) chose its cut and starting positions, from which r²SCAN relaxed it, with its middle held. A reconstruction may have been missed, and no other thickness was tried.", "The values leave out spin–orbit coupling.", "The remaining notes are on the crystal's structure and ground state.", "r²SCAN leaves the 4f electron of trivalent Ce at the Fermi level, which can make an insulator a metal. A partly filled 4f shell has several states in r²SCAN, and a calculation can end in one that is up to 0.1 eV per atom above the lowest.", "r²SCAN can give a metal moments that are too large, or that the real one lacks, and can choose the wrong order."], "caution": "Some of these results are doubtful; see the notes after them.", "structure": {"cell": {"a": 7.594, "c": 4.099}, "sites": [["Ce", "3f", 0.4158, 0, 0], ["Mg", "3g", 0.7637, 0, 0.5], ["Pt", "1a", 0, 0, 0], ["Pt", "2d", "1/3", "2/3", 0.5]], "relaxed_in": "r²SCAN", "starting_structure": "a measured one from the Crystallography Open Database", "slab": {"atoms": 54, "thickness_A": 10.4, "surface_cell": {"a": 8.63, "b": 13.78, "gamma": 81.9}}}, "values": {"mean_surface_energy_J_per_m2": 1.11, "work_function_eV": [2.9, 2.72], "mean_tensile_surface_stress_averaged_over_directions_N_per_m": 1.3, "outer_atoms_move_out_from_slab_middle_A": [{"Mg": -0.1}, {"Ce": -0.17}], "moment_within_spheres_of_topmost_atoms_μB": [{"Ce": 1.14}, {"Ce": 1.12}], "their_moment_within_spheres_in_the_crystal_μB": [{"Ce": 1.0}, {"Ce": 1.0}]}, "ground_state": {"method": "r²SCAN", "program": "dft", "energy_above_hull_meV_per_atom": 0, "magnetic_order": "ferromagnetic", "kind_of_order_is_decided_in_this_method": false}, "notes_on_the_results": {"notes": ["Those differ slightly, which adds to the error of any difference between the runs, and can by itself fail a check.", "Another cut of this face gives 1.16 J/m², as the mean of its two sides.", "The remaining notes are on the crystal's structure and ground state.", "The magnetic order is undecided, since the lowest states are too close to rank with confidence."]}, "run_times": {"this_property": ["The learned potential PET-OMat, first guess at the structure, which DFT may not use (18 atoms): 11 s on 4 vCPUs (AMD EPYC).", "The learned potential PET-OMat, screening and relaxations of candidate slabs, 3 runs (at most 96 atoms): from 26 s (1 face) to 4.9 min (9 faces) on 16 vCPUs, summing to 7.4 min.", "r²SCAN relaxation in a fixed cell, 2 runs (54 atoms, 15 k-points, spin-polarised, cell with vacuum): 29 min (12 steps) and 36 min (13 steps) on 16 vCPUs (AMD EPYC).", "r²SCAN single point, 3 runs (spin-polarised): from 14 min (18 atoms, 532 k-points) to 77 min (54 atoms, 40 k-points, cell with vacuum) on 16 vCPUs (AMD EPYC), summing to 1.9 h.", "r²SCAN single point (54 atoms, 28 k-points, spin-polarised, cell with vacuum): 12 min on 32 vCPUs (AMD EPYC).", "r²SCAN relaxation in a fixed cell, with its SCF unconverged, 2 runs (spin-polarised, cell with vacuum): 8.5 min (18 atoms, 45 k-points) and 78 min (54 atoms, 15 k-points) on 16 vCPUs (AMD EPYC).", "r²SCAN relaxation in a fixed cell, 2 runs (spin-polarised, cell with vacuum): 39 min (18 atoms, 45 k-points, 7 steps) and 8.0 h (54 atoms, 15 k-points, 6 steps) on 32 vCPUs (AMD EPYC).", "r²SCAN single point, with its SCF unconverged, 3 runs (18 atoms, spin-polarised): from 22 min (112 k-points, cell with vacuum) to 52 min (640 k-points) on 16 vCPUs, summing to 1.9 h.", "r²SCAN single point, 3 runs (18 atoms, spin-polarised): from 47 min (560 k-points) to 93 min (640 k-points) on 32 vCPUs, summing to 3.2 h.", "Together these used 490 vCPU-hours.", "These runs were for 4 cuts of its faces together."]}}